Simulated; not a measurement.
{"material": "amorphous Ti₈₆Ta₁₄ oxide", "nominal_atomic_percent": {"O": 67.43, "Ta": 4.56, "Ti": 28.01}, "how_its_cells_were_made": "The learned potential PET-MAD-S 1.6 cooled 6 melts of about 99 atoms (starting temperature 2800 to 3400 K) at 61 to 75 K/ps, with its pressure corrected to DFT's, to 45% of their starting temperature, and then to 300 K in a few ps. VASP, in r²SCAN+rVV10 without spin, then relaxed each glass's atoms and volume at 0 K. Springs kept the hot anions from pairing. So fast a quench leaves more disorder than a real glass has, and the composition may really crystallise or unmix.", "cell": "Number 3 of 6. One cell's values scatter about the glass's.", "atoms_in_the_cell": {"O": 69, "Ta": 6, "Ti": 27}, "structure": {"method": "A learned potential's quench, last relaxed in r²SCAN+rVV10 by our DFT code.", "cubic_cell_side_angstrom": 10.578, "positions_angstrom": {"O": [[9.35, 8.94, 1.58], [5.16, 3.65, 0.35], [4.15, 5.89, 4.96], [3.21, 1.58, 5.07], [6.52, 5.39, 6.48], [8.92, 5.02, 7.87], [4.68, 9.64, 5.94], [6.95, 8.17, 6.01], [0.66, 0.93, 1.23], [8.81, 5.1, 4.77], [1.66, 0.99, 6.87], [6.37, 1.48, 9.56], [8.31, 10.29, 4.87], [9.97, 3.36, 0.07], [1.97, 3.18, 1.11], [7.46, 4.61, 10.11], [10.32, 1.59, 5.21], [10.47, 8.48, 8.71], [9.38, 7.09, 6.44], [3.12, 10.21, 0.63], [2.76, 7.75, 9.7], [7.56, 2.53, 1.24], [1.13, 6.65, 7.23], [6.25, 10.42, 1.5], [7.87, 2.75, 5.48], [0.36, 5.44, 1.82], [6.95, 8.03, 0.83], [4.26, 1.42, 7.8], [1.18, 3.56, 3.97], [9.68, 7.69, 4.14], [4.65, 1.57, 2.2], [9.6, 0.37, 7.57], [0.36, 3.53, 6.87], [5.57, 3.94, 8.15], [3.81, 6.73, 7.21], [1.51, 8.23, 1.58], [2.94, 6.07, 2.62], [0.46, 9.15, 6.05], [3.01, 10.19, 3.12], [0.39, 5.43, 9.28], [9.68, 2.88, 2.84], [2.52, 5.59, 0.03], [3.16, 4.61, 8.29], [1.18, 2.73, 9.13], [7.66, 9.55, 9.46], [6.39, 3.3, 3.27], [5.05, 9.24, 9.31], [7.15, 0.54, 7.04], [5.95, 0.82, 4.18], [8.01, 7.1, 8.79], [4.45, 8.13, 1.52], [2.78, 4.06, 5.86], [5.07, 8.35, 3.95], [8.44, 0.52, 2.42], [2.73, 9.45, 7.57], [8.44, 5.05, 2.17], [6.72, 6.14, 4.0], [1.54, 0.0, 9.38], [2.36, 7.92, 4.99], [7.42, 8.47, 3.51], [5.25, 3.44, 5.52], [0.87, 5.84, 4.41], [3.57, 1.9, 10.31], [0.36, 10.04, 3.52], [3.69, 3.64, 3.2], [8.91, 0.71, 10.48], [5.78, 5.78, 1.7], [8.64, 2.46, 8.36], [5.65, 6.5, 9.11]], "Ta": [[10.05, 3.61, 8.55], [1.3, 2.49, 5.61], [10.02, 4.65, 3.34], [7.02, 5.36, 8.45], [0.6, 9.95, 7.71], [4.32, 4.85, 6.72]], "Ti": [[6.06, 7.32, 2.54], [4.67, 2.33, 4.17], [7.01, 4.42, 1.31], [0.54, 7.37, 5.52], [3.5, 0.39, 6.62], [1.47, 9.97, 2.12], [8.02, 9.82, 0.79], [9.83, 6.83, 8.18], [1.75, 1.57, 10.34], [6.99, 4.18, 4.89], [6.77, 1.4, 2.49], [2.61, 5.05, 4.09], [8.02, 7.05, 4.94], [2.36, 6.17, 8.61], [3.97, 7.79, 5.53], [3.28, 9.42, 9.38], [2.87, 7.12, 1.18], [5.01, 2.51, 9.23], [0.99, 4.59, 0.41], [6.48, 8.07, 9.65], [7.83, 0.71, 8.7], [3.84, 3.05, 1.37], [9.28, 9.39, 3.38], [6.38, 9.5, 4.96], [4.35, 10.02, 1.93], [8.63, 1.13, 5.96], [9.46, 1.96, 1.23]]}}, "density": {"method": "The volume that VASP's r²SCAN+rVV10 gave after the learned potential's quench.", "known_error": "It was 4% from the measured density (root mean square) in 45 oxide glasses and dense films.", "g_per_cm3": 4.89}, "thermal_conductivity": {"method": "Calculated by the harmonic theory of Allen and Feldman, in r²SCAN+rVV10 without spin, by our plane-wave PAW DFT code. That relaxed the cell's atoms again at its volume, to 0.003 eV/Å, and found its force constants by perturbation theory, at 500 eV and Γ. They were interpolated to 4×4×4 wavevectors, with the long-ranged forces of the Born charges. A mode's diffusivity sums its couplings to the others by the heat flux, and we gave that sum's delta function a Gaussian's standard deviation of 1.2 meV, which is four spacings of the lower half of the modes. The modes have Bose–Einstein statistics, and the structure is frozen at every temperature. Anharmonicity, the long free paths of sound waves, any electrons' heat and a film's interfaces are left out.", "known_error": "It usually reads low, and it failed its check on films. For about 55 bulk oxide glasses at room temperature, it gave a median 0.8 of the measured value, and 0.65 to 1.1 for eight in ten. About a quarter of those were measured as diffusivities, which we multiplied by our own heat capacities. For 19 oxide and nitride films the median was 0.8 too, but that range was 0.5 to 1.6, and it predicted the changes between one laboratory's films no better than assuming none. In–Zn and In–Ga–Zn oxides read 0.45 to 0.75, and no oxide of Hf or Zr could be checked. Other temperatures are nearly unchecked, and the cold values can be much lower still, as Si₃N₄'s was at 100 K.", "at_300_k_w_per_m_k": 1.03, "along_x_y_and_z_at_300_k_w_per_m_k": [1.08, 1.05, 0.959], "by_temperature_w_per_m_k": {"100 K": 0.445, "150 K": 0.663, "200 K": 0.826, "250 K": 0.945, "300 K": 1.03, "400 K": 1.14, "500 K": 1.2, "600 K": 1.24}}, "dielectric_response": {"method": "Perturbation theory in r²SCAN+rVV10 by our DFT code, on a shifted 2×2×2 mesh, with the ions' part from the harmonic modes at Γ. One soft mode can dominate that part in a cell.", "known_error": "These weren't themselves checked against measurements. In 356 oxide cells both constants were a median 2% above those of a method in VASP, whose static constant erred by about 25% against measured oxides. That one was 1.6 to 1.8 times too high for five of nine films with much La or Zr, and only 0.4 to 0.6 of the four highest measured constants, those of Nb₂O₅, SrTa₂O₆, LaLuO₃ and a bismuth borate.", "electronic_dielectric_constant": 5.38, "static_dielectric_constant": 26.4, "mean_born_charges_e": {"O": -2.63, "Ta": 6.62, "Ti": 5.24}}, "run_times": ["r²SCAN+rVV10 relaxation, perturbation theory with a field and Allen–Feldman sums in our DFT code (102 atoms): 625 s on 16 vCPUs (AMD EPYC)."]}